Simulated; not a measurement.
{"formula": "C12H22N4O10", "space_group": "P-1", "property": "electric field gradients and quadrupole couplings", "method": {"name": "r²SCAN+rVV10", "program": "dft", "known_error": "In our tests on 74 crystals, 83 quadrupole couplings of various elements lay typically 10% from the measured ones, and within 25% four times in five, though small ones can be far off."}, "notes": ["The gradients are for atoms at rest. Vzz is the tensor's principal value of largest size. A coupling is the size of eQVzz/h, for the isotope's tabulated quadrupole moment Q (Stone, IAEA, INDC(NDS)-0833, 2021). A site's number counts its element's sites in the structure's order.", "Our tests had no ²H, and no ¹⁴N in a molecule. Where water or a CH₃, NH₃ or NH₄ group turns, a measured coupling is an average, and can be far smaller.", "The remaining notes are on the crystal's structure and ground state.", "In a crystal of molecules, the gap in r²SCAN+rVV10 was typically 35 to 45% narrower than by G₀W₀ in our tests."], "caution": "Some of these results are doubtful; see the notes after them.", "structure": {"cell": {"a": 6.624, "b": 7.084, "c": 9.274, "alpha": 89.68, "beta": 101.58, "gamma": 108.93}, "sites": [["C", "2i", 0.0099, 0.1104, 0.0046], ["C", "2i", 0.0621, 0.7838, 0.5424], ["C", "2i", 0.0687, 0.7258, 0.4042], ["C", "2i", 0.2452, 0.244, 0.0722], ["C", "2i", 0.2617, 0.464, 0.0685], ["C", "2i", 0.2761, 0.3572, 0.5803], ["H", "2i", 0.0358, 0.8452, 0.1075], ["H", "2i", 0.1682, 0.7418, 0.929], ["H", "2i", 0.1913, 0.8607, 0.6337], ["H", "2i", 0.203, 0.7353, 0.3526], ["H", "2i", 0.1909, 0.4237, 0.7788], ["H", "2i", 0.2123, 0.2453, 0.3583], ["H", "2i", 0.3536, 0.2232, 0.0032], ["H", "2i", 0.3665, 0.013, 0.8451], ["H", "2i", 0.3905, 0.0976, 0.2158], ["H", "2i", 0.4518, 0.4129, 0.6126], ["H", "2i", 0.4351, 0.8048, 0.1895], ["O", "2i", 0.1341, 0.8673, 0.9076], ["O", "2i", 0.232, 0.532, 0.9419], ["O", "2i", 0.3146, 0.1983, 0.2179], ["O", "2i", 0.3021, 0.5639, 0.1875], ["O", "2i", 0.4775, 0.0523, 0.7852], ["N", "2i", 0.1437, 0.3613, 0.6698], ["N", "2i", 0.1542, 0.27, 0.4507]], "relaxed_in": "r²SCAN+rVV10", "starting_structure": "a measured one from the Crystallography Open Database"}, "values": {"sites": {"C1": {"Vzz_1e21_V_per_m2": 3.33, "asymmetry": 0.29}, "C2": {"Vzz_1e21_V_per_m2": -2.76, "asymmetry": 0.22}, "C3": {"Vzz_1e21_V_per_m2": -2.58, "asymmetry": 0.29}, "C4": {"Vzz_1e21_V_per_m2": 3.29, "asymmetry": 0.19}, "C5": {"Vzz_1e21_V_per_m2": 3.99, "asymmetry": 0.38}, "C6": {"Vzz_1e21_V_per_m2": -2.13, "asymmetry": 0.1}, "H1": {"Vzz_1e21_V_per_m2": 2.62, "asymmetry": 0.05, "isotope": "2H", "quadrupole_coupling_size_MHz": 0.181, "highest_NQR_line_MHz": 0.138}, "H2": {"Vzz_1e21_V_per_m2": 2.8, "asymmetry": 0.19, "isotope": "2H", "quadrupole_coupling_size_MHz": 0.193, "highest_NQR_line_MHz": 0.154}, "H3": {"Vzz_1e21_V_per_m2": 2.85, "asymmetry": 0.08, "isotope": "2H", "quadrupole_coupling_size_MHz": 0.197, "highest_NQR_line_MHz": 0.152}, "H4": {"Vzz_1e21_V_per_m2": 2.94, "asymmetry": 0.09, "isotope": "2H", "quadrupole_coupling_size_MHz": 0.203, "highest_NQR_line_MHz": 0.157}, "H5": {"Vzz_1e21_V_per_m2": 2.1, "asymmetry": 0.15, "isotope": "2H", "quadrupole_coupling_size_MHz": 0.145, "highest_NQR_line_MHz": 0.114}, "H6": {"Vzz_1e21_V_per_m2": 2.25, "asymmetry": 0.17, "isotope": "2H", "quadrupole_coupling_size_MHz": 0.156, "highest_NQR_line_MHz": 0.123}, "H7": {"Vzz_1e21_V_per_m2": 2.66, "asymmetry": 0.08, "isotope": "2H", "quadrupole_coupling_size_MHz": 0.184, "highest_NQR_line_MHz": 0.142}, "H8": {"Vzz_1e21_V_per_m2": 3.49, "asymmetry": 0.13, "isotope": "2H", "quadrupole_coupling_size_MHz": 0.241, "highest_NQR_line_MHz": 0.189}, "H9": {"Vzz_1e21_V_per_m2": 2.58, "asymmetry": 0.19, "isotope": "2H", "quadrupole_coupling_size_MHz": 0.179, "highest_NQR_line_MHz": 0.142}, "H10": {"Vzz_1e21_V_per_m2": 2.77, "asymmetry": 0.08, "isotope": "2H", "quadrupole_coupling_size_MHz": 0.192, "highest_NQR_line_MHz": 0.148}, "H11": {"Vzz_1e21_V_per_m2": 2.95, "asymmetry": 0.15, "isotope": "2H", "quadrupole_coupling_size_MHz": 0.204, "highest_NQR_line_MHz": 0.16}, "O1": {"Vzz_1e21_V_per_m2": -15.7, "asymmetry": 1.0, "isotope": "17O", "quadrupole_coupling_size_MHz": 9.72, "highest_NQR_line_MHz": 2.57}, "O2": {"Vzz_1e21_V_per_m2": -10.6, "asymmetry": 0.91, "isotope": "17O", "quadrupole_coupling_size_MHz": 6.59, "highest_NQR_line_MHz": 1.77}, "O3": {"Vzz_1e21_V_per_m2": 15.5, "asymmetry": 1.0, "isotope": "17O", "quadrupole_coupling_size_MHz": 9.59, "highest_NQR_line_MHz": 2.54}, "O4": {"Vzz_1e21_V_per_m2": -12.9, "asymmetry": 0.43, "isotope": "17O", "quadrupole_coupling_size_MHz": 7.98, "highest_NQR_line_MHz": 2.32}, "O5": {"Vzz_1e21_V_per_m2": -12.6, "asymmetry": 0.82, "isotope": "17O", "quadrupole_coupling_size_MHz": 7.8, "highest_NQR_line_MHz": 2.13}, "N1": {"Vzz_1e21_V_per_m2": 3.1, "asymmetry": 0.56, "Vzz_axis": "at 89° to the line to its nearest atom, an H", "isotope": "14N", "quadrupole_coupling_size_MHz": 1.53, "highest_NQR_line_MHz": 1.36}, "N2": {"Vzz_1e21_V_per_m2": 3.1, "asymmetry": 0.62, "Vzz_axis": "at 89° to the line to its nearest atom, an H", "isotope": "14N", "quadrupole_coupling_size_MHz": 1.53, "highest_NQR_line_MHz": 1.39}}}, "ground_state": {"method": "r²SCAN+rVV10", "program": "dft", "energy_above_hull_meV_per_atom": 164, "magnetic_order": "none"}, "notes_on_the_results": {"notes": ["By Löwdin's projections, N1's p orbital along the axis of Vzz holds 1.18 electrons, and the two across it 1.39 each on average; N2's p orbital along the axis of Vzz holds 1.18 electrons, and the two across it 1.38 each on average. These counts move charge from anions to cations, so they compare only between sites with like neighbours, and to about 0.03 electron. In our tests such counts followed large changes of a gradient, but not always those of about 10%.", "Where the asymmetry is near 1, Vzz's sign and axis say little.", "The remaining notes are on the crystal's structure and ground state.", "Its volume ends 5% smaller than in the measured structure from which it began. The calculation leaves out thermal and zero-point expansion."]}, "run_times": {"this_property": ["r²SCAN+rVV10 single point with electric field gradients (48 atoms, 120 k-points): 22 s on 16 vCPUs (AMD EPYC).", "r²SCAN+rVV10 single point (48 atoms, 120 k-points): 34 s on 16 vCPUs (AMD EPYC).", "Together these used 15 vCPU-minutes."]}}